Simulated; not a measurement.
{"formula": "HfNb2C3", "space_group": "P-3m1", "property": "plasma frequency and Fermi velocity", "method": {"name": "r²SCAN", "program": "The DFT code and BoltzTraP2 26.3.1", "known_error": "In our tests on 28 metals, its plasma frequencies missed the measured ones by 13% in the median and were mostly too high, most of all in the magnets Fe and FeSn, at 1.7 and 2.6 times the measured."}, "notes": ["BoltzTraP2 interpolated the bands from 303 irreducible k-points. The sums over the Fermi surface are at 300 K, without spin–orbit coupling. The plasma frequency is Drude's, unscreened. All electrons are taken to have one mean free path λ, which isn't calculated. Correlations that make electrons heavier are left out."], "values": {"plasma_frequency_eV": 5.41, "rms_fermi_velocity_1e5_m_per_s": 7.16, "resistivity_times_mean_free_path_1e-16_ohm_m2": 12.3, "lowest_plasma_frequency_eV": 4.85, "highest_plasma_frequency_eV": 5.68, "resistivity_times_mean_free_path_along_best_axis_1e-16_ohm_m2": 11.4, "resistivity_times_mean_free_path_along_worst_axis_1e-16_ohm_m2": 14.6}, "structure": {"cell": {"a": 3.206, "c": 7.841}, "sites": [["Hf", "1a", 0, 0, 0], ["Nb", "2d", "1/3", "2/3", 0.3399], ["C", "1b", 0, 0, 0.5], ["C", "2d", "1/3", "2/3", 0.828]], "relaxed_in": "r²SCAN", "starting_structure": "a calculated one from the Open Quantum Materials Database"}, "ground_state": {"method": "r²SCAN", "program": "dft", "energy_above_hull_meV_per_atom": 0, "magnetic_order": "none"}, "notes_on_the_results": {"notes": ["The plasma frequency is 5.68 eV in the ab plane and 4.85 along c, with a root mean square of 5.41.", "The resistivity times λ is 11.4 × 10⁻¹⁶ Ω m² in the ab plane and 14.6 along c, with a harmonic mean of 12.3."]}, "run_times": {"this_property": ["r²SCAN single point with band energies, 3 runs (6 atoms, 576 k-points): from 11 s (bands at 119 k-points) to 13 s (bands at 320 k-points) on 4 vCPUs (AMD EPYC), summing to 37 s.", "BoltzTraP2, band interpolation and Boltzmann transport, 2 runs (6 atoms, 3 bands): 7 s (119 irreducible k-points) and 7 s (303 irreducible k-points) on 4 vCPUs (AMD EPYC).", "Together these used 3.4 vCPU-minutes."]}}